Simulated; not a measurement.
{"formula": "LaPtSn2", "space_group": "P2_1/m", "property": "relaxed structure and formation energy", "method": {"name": "r²SCAN", "program": "our DFT code", "known_error": "On alloys and other crystals with few anions or none in our tests, it missed measured formation enthalpies by 0.05 eV per atom and volumes by 1.5% on average. Its competing phases and elements may have used any of our builds. Put on one zero, their energies agreed within 0.13 meV per atom in nine of ten, but about one magnetic run in fifty ended in another state."}, "notes": ["A learned potential took the relaxation's first steps, and DFT finished it. No distortion of lower symmetry was looked for, except any that an order of spins or orbitals brings, so the crystal may be unstable against one.", "The values with spin–orbit coupling rest on a further run, with no atom moved. All the others leave it out. In our tests on six compounds, our DFT code and VASP differed by 0.01 eV per atom on average in the coupling's effect on the formation energy.", "The hull is built from a list of measured and predicted phases of these elements, in the same method. Most of those were relaxed by a learned potential and then loosely by DFT, which in a few left the potential's cell as it was.", "In our tests the cohesive energies of 22 transition metals missed by 0.4 eV per atom on average, and a compound carries its elements' errors in proportion.", "The states at the Fermi level are averaged over about 0.1 eV.", "A label such as Sn1 counts that element's sites, in the structure's order.", "The formation energy is relative to double hcp La, fcc Pt and grey Sn.", "r²SCAN puts grey tin, the reference for Sn, about 0.1 eV per atom too far below white tin, the metal (against the real difference in Mehl et al., arXiv:2010.07168). So a metal's formation energy can be about 0.1 eV too high for each Sn atom, as our fit to measured intermetallics also finds, with a wide scatter. That changes its energy above the hull only where elemental Sn is a competing phase."], "values": {"formation_energy_eV_per_atom": -0.946, "energy_above_hull_meV_per_atom": 0, "cohesive_energy_eV_per_atom": 4.98, "band_gap_eV": 0.0, "states_at_fermi_level_per_eV_per_atom": 0.36, "unenhanced_sommerfeld_coefficient_mJ_per_K2_per_mol_of_atoms": 0.84, "density_g_per_cm3": 9.37, "volume_Å3_per_atom": 25.32, "magnetic_order": "none", "formation_energy_with_spin_orbit_eV_per_atom": -0.933, "band_gap_with_spin_orbit_eV": 0.0, "states_at_fermi_level_with_spin_orbit_per_eV_per_atom": 0.36, "dimensions_of_bonding": 3, "is_polar": false, "nearest_neighbours_Å": {"Pt–Sn": 2.63, "La–Sn": 3.32}, "neighbours": {"La": "9 Sn at 3.32 to 3.71 Å and 4 Pt (2 at 3.39 and 2 at 3.58 Å) [1 more Sn at 4.15 Å]", "Pt": "5 Sn (1 at 2.63, 3 at 2.70 and 1 at 2.72 Å) and 4 La (2 at 3.39 and 2 at 3.58 Å)", "Sn1": "1 Pt at 2.63 Å, 2 Sn at 2.89 Å and 5 La (1 at 3.32, 2 at 3.38 and 2 at 3.71 Å) [1 more La at 4.15 Å]", "Sn2": "4 Pt (3 at 2.70 and 1 at 2.72 Å), 4 Sn (2 at 3.21 and 2 at 3.32 Å) and 4 La (1 at 3.47, 2 at 3.49 and 1 at 3.54 Å) [distorted cuboctahedron]"}, "lowest_mixture_of_other_formulas": [{"formula": "La3Pt4Sn6", "space_group": "P2_1/m", "share_of_atoms": 0.65, "formation_energy_eV_per_atom": -0.992, "structure_is_by_analogy": true}, {"formula": "La2PtSn4", "space_group": "Pnma", "share_of_atoms": 0.35, "formation_energy_eV_per_atom": -0.857, "structure_is_by_analogy": true}], "energy_above_that_mixture_meV_per_atom": -1}, "structure": {"cell": {"a": 4.634, "b": 4.594, "c": 9.74, "beta": 102.31}, "sites": [["La", "2e", 0.1452, 0.25, 0.2241], ["Pt", "2e", 0.3276, 0.25, 0.6477], ["Sn", "2e", 0.3656, 0.25, 0.9209], ["Sn", "2e", 0.7584, 0.25, 0.5002]], "relaxed_in": "r²SCAN", "before_relaxation": {"source": "a calculated one from the Alexandria database", "space_group": "P2_1/m", "cell": {"a": 4.603, "b": 4.602, "c": 9.872, "beta": 101.8}, "sites": [["La", "2e", 0.149, 0.25, 0.225], ["Pt", "2e", 0.3307, 0.25, 0.6538], ["Sn", "2e", 0.3555, 0.25, 0.9237], ["Sn", "2e", 0.7584, 0.25, 0.4995]]}}, "notes_on_the_results": {"notes": ["Another structure of this formula, one from Alexandria in space group Immm, lies 4 meV per atom below the crystal, which counts as a tie, and its volume is about 2% smaller.", "No lower state came from starting with parallel spins."]}, "run_times": {"relaxation_and_ground_state": ["The learned potential PET-MAD, first guess at the structure, which DFT may not use (8 atoms): 9 s on 4 vCPUs (AMD EPYC).", "Our DFT code, r²SCAN single point, 4 runs (8 atoms): from 16 s (48 k-points, spin-polarised) to 41 s (168 k-points, spin-polarised, light settings) on 4 vCPUs (Intel Xeon), summing to 1.8 min.", "Our DFT code, r²SCAN single point (8 atoms, 432 k-points): 27 s on 16 vCPUs (Intel Xeon).", "Our DFT code, r²SCAN relaxation (8 atoms, 196 k-points, 5 steps): 18 s on 16 vCPUs (Intel Xeon).", "Our DFT code, r²SCAN single point with band energies (8 atoms, 252 k-points, bands at 312 k-points): 18 s on 16 vCPUs (Intel Xeon).", "Our DFT code, r²SCAN single point with density of states (8 atoms, 96 k-points, 768-point k-mesh for the density of states): 22 s on 16 vCPUs (Intel Xeon).", "Our DFT code, r²SCAN+SOC single point with density of states (8 atoms, 96 k-points, 768-point k-mesh for the density of states): 55 s on 16 vCPUs (Intel Xeon).", "Together these used 45 vCPU-minutes."]}}